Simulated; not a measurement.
{"formula": "MnCoPt3", "space_group": "Cmcm", "property": "electric field gradients and quadrupole couplings", "method": {"name": "r²SCAN", "program": "dft", "known_error": "These runs use the DFT code's usual PAW data, as the ground state did."}, "notes": ["The gradients are for atoms at rest. Vzz is the tensor's principal value of largest size. A coupling is the size of eQVzz/h, for the isotope's tabulated quadrupole moment Q (Stone, IAEA, INDC(NDS)-0833, 2021). A site's number counts its element's sites in the structure's order.", "Spin–orbit coupling is left out, which can move the gradients at and beside Pt. In our tests it moved some heavy elements' by next to nothing, and Bi's in Bi₂Se₃ by over half.", "The gradients are those of the magnetic state, whose order, uneven filling of the orbitals or slight distortion can give a site a gradient or an asymmetry that the structure's symmetry forbids. Where it makes a site's atoms differ, the largest is given. An NQR line leaves out the hyperfine field of that order, which would split it.", "The remaining notes are on the crystal's structure and ground state.", "r²SCAN puts the magnetic metals Cr, Fe and Co too low in energy beside many of their compounds, so one that has been made can seem unstable, most of all where that element is among its competing phases.", "r²SCAN can give a metal moments that are too large, or that the real one lacks, and can choose the wrong order."], "caution": "Some of these results are doubtful; see the notes after them.", "structure": {"cell": {"a": 3.882, "b": 19.014, "c": 3.879}, "sites": [["Mn", "4c", 0, 0.1515, 0.25], ["Co", "4c", 0, 0.3482, 0.25], ["Pt", "4c", 0, 0.5549, 0.25], ["Pt", "4c", 0, 0.7502, 0.25], ["Pt", "4c", 0, 0.9444, 0.25]], "relaxed_in": "r²SCAN", "starting_structure": "a calculated one from the Alexandria database"}, "values": {"sites": {"Mn": {"Vzz_1e21_V_per_m2": -1.7, "asymmetry": 0.2, "isotope": "55Mn", "quadrupole_coupling_size_MHz": 13.6, "highest_NQR_line_MHz": 4.04}, "Co": {"Vzz_1e21_V_per_m2": -3.93, "asymmetry": 0.05, "isotope": "59Co", "quadrupole_coupling_size_MHz": 39.9, "highest_NQR_line_MHz": 8.54}, "Pt1": {"Vzz_1e21_V_per_m2": 5.79, "asymmetry": 0.21, "Vzz_axis": "along b"}, "Pt2": {"Vzz_1e21_V_per_m2": 17.2, "asymmetry": 0.01, "Vzz_axis": "along b"}, "Pt3": {"Vzz_1e21_V_per_m2": 6.25, "asymmetry": 0.19, "Vzz_axis": "along b"}}}, "ground_state": {"method": "r²SCAN", "program": "dft", "energy_above_hull_meV_per_atom": 32, "magnetic_order": "antiferromagnetic"}, "notes_on_the_results": {"notes": ["By Löwdin's projections in the DFT code, Pt1's d orbitals hold 9.05 electrons, and dxy + dx²−y² − (dxz + dyz)/2 − dz² is −0.04, with z along the axis of Vzz; Pt2's d orbitals hold 9.07 electrons, and dxy + dx²−y² − (dxz + dyz)/2 − dz² is −0.04, with z along the axis of Vzz; Pt3's d orbitals hold 9.05 electrons, and dxy + dx²−y² − (dxz + dyz)/2 − dz² is −0.04, with z along the axis of Vzz. These counts move charge from anions to cations, so they compare only between sites with like neighbours, and to about 0.03 electron. A positive imbalance makes Vzz more positive, but uneven p orbitals, which aren't counted, often outweigh it.", "The gradient at Pt1, Pt2 and Pt3 is what is left of large parts that cancel.", "At Mn and Co, a coarser mesh of k-points may change the gradient by up to a quarter, or by 0.04 × 10²¹ V/m² where it is small.", "We haven't compared a gradient at Pt1, Pt2 and Pt3 with measurement, so the known error doesn't cover it."]}, "run_times": {"this_property": ["r²SCAN single point with electric field gradients (10 atoms, 2,700 k-points, spin-polarised): 2.8 min on 16 vCPUs (Intel Xeon).", "r²SCAN single point with electric field gradients on a coarser k-mesh as a check (10 atoms, 1,280 k-points, spin-polarised): 2.7 min on 16 vCPUs (Intel Xeon).", "r²SCAN single point (10 atoms, 640 k-points, spin-polarised): 1.9 min on 16 vCPUs (Intel Xeon).", "Together these used 1.9 vCPU-hours."]}}